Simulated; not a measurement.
{"formula": "MgAl2C2", "space_group": "P-3m1", "property": "point defect", "of": {"defect": "C vacancy"}, "method": {"name": "HSE06 supercell at one k-point, with the atoms held where r²SCAN left them after a search in PBEsol, and corrected for its size", "program": "VASP 6.6.1, with our DFT code for the band gap and the permittivities, and pydefect 0.10.1 for the correction", "known_error": "Seven anion vacancies' levels were 0.5 eV from measured ones on average."}, "notes": ["Charges from +4 to −4 were calculated, in a supercell of 90 atoms whose images lie 10.1 Å apart. There, at one mean-value k-point, away from Γ, VASP relaxed 21 defect structures with PBEsol, and then, with r²SCAN, the best at each charge that the defect held. A relaxation stops, often at its first step in the second functional, once it is predicted to gain under 4 meV more in the first or 8 meV in the second, and that gain is counted. One that runs out of steps may have up to 50 meV left. The size correction (after Kumagai and Oba) uses a static permittivity of 15 to 30 by axis.", "VASP then ran HSE06 on six of the defect's structures and on the perfect cell, with the atoms held. Those are the states that were stable in r²SCAN or might become so, and the hybrid hasn't tested any other charge. The valence-band top is the perfect cell's highest level, moved by r²SCAN's step from its k-point to the true top, and the gap of 2.5 eV is HSE06's by our DFT code.", "Each charge's spin was chosen at a k-point that splits degenerate levels, and in PBEsol unless another came close there, so a higher one may be the true one.", "The remaining notes are on the crystal's structure and ground state.", "The gap in r²SCAN is typically 20 to 30% too narrow, by our tests."], "caution": "Some of these results are doubtful; see the notes after them.", "values": {"host_band_gap_eV": 2.49, "stable_charges": [2, 1, 0, -1, -2], "transition_levels": [{"charges": "+2/+1", "above_valence_band_eV": 1.7, "below_conduction_band_eV": 0.79}, {"charges": "+1/0", "above_valence_band_eV": 1.88, "below_conduction_band_eV": 0.61}, {"charges": "0/-1", "above_valence_band_eV": 2.1, "below_conduction_band_eV": 0.39}, {"charges": "-1/-2", "above_valence_band_eV": 2.2, "below_conduction_band_eV": 0.29}]}, "structure": {"cell": {"a": 3.373, "c": 5.785}, "sites": [["Mg", "1a", 0, 0, 0], ["Al", "2d", "1/3", "2/3", 0.3506], ["C", "2d", "1/3", "2/3", 0.7296]], "relaxed_in": "r²SCAN", "starting_structure": "a measured one from the Crystallography Open Database"}, "ground_state": {"method": "r²SCAN", "program": "our DFT code", "energy_above_hull_meV_per_atom": 0, "magnetic_order": "none"}, "notes_on_the_results": {"notes": ["As the Fermi level rises through the gap, the defect's charge goes from +2 to +1, then 0, then −1, then −2. (+2/+1) lies 1.70 eV above the valence-band top and 0.79 eV below the conduction-band bottom. (+1/0) lies 1.88 eV above the valence-band top and 0.61 eV below the conduction-band bottom. (0/−1) lies 2.10 eV above the valence-band top and 0.39 eV below the conduction-band bottom. (−1/−2) lies 2.20 eV above the valence-band top and 0.29 eV below the conduction-band bottom.", "Counting from the valence-band top, the study from r²SCAN's energies, in the same gap, has (+2/+1) at 1.70 eV; (+1/0) at 1.88 eV; (0/−1) at 2.23 eV; (−1/−2) at 2.34 eV.", "At a charge of +2, its 4 nearest Al (at first 2.00 to 2.19 Å away) move about 0.1 Å outwards. At a charge of +1, with one unpaired electron and 58% of the atoms' spin on three Al, two C and one Mg, its 4 nearest Al (at first 2.00 to 2.19 Å away) move by up to 0.2 Å outwards and 0.1 Å inwards. At a charge of 0, with two unpaired electrons and 41% of the atoms' spin on three Al and two C, its 4 nearest Al (at first 2.00 to 2.19 Å away) move by up to 0.2 Å outwards and 0.2 Å inwards. At a charge of −1, with one unpaired electron and 51% of the atoms' spin on two Al, two C and one Mg, its 4 nearest Al (at first 2.00 to 2.19 Å away) move by up to 0.1 Å outwards and 0.3 Å inwards. At a charge of −2, its 4 nearest Al (at first 2.00 to 2.19 Å away) move by up to 0.1 Å outwards and 0.6 Å inwards.", "That near the conduction-band bottom, and at so high a charge, (−1/−2) may not lie in the gap at all, given the error of the correction for the cell's size.", "The charges +1, 0 and −1 are stable by 0.11 eV at most, which is within this method's error, so they may not all be stable. HSE06 often makes so wide a gap too narrow, by a few tenths of an eV or, in the widest, by over 2 eV, so levels may lie further from one edge or both than is given, and one just inside the true gap may be missed."]}, "run_times": {"this_property": ["Our DFT code, r²SCAN single point (5 atoms, 196 k-points): 5 s on 4 vCPUs (AMD EPYC).", "Our DFT code, HSE06 single point with band energies (5 atoms, 196 k-points, bands at 3 k-points): 16 s on 16 vCPUs (AMD EPYC).", "Our DFT code, r²SCAN single point with band energies (5 atoms, 375 k-points, bands at 4 k-points): 3 s on 4 vCPUs (Intel Xeon 6975P-C).", "Our DFT code, r²SCAN DFPT Γ-point phonons, permittivity and Born charges with their ground state (5 atoms, 196 k-points, further k-points of its own for the field's response): 10 s on 4 vCPUs (AMD EPYC 9R45).", "pydefect, finite-size charge corrections, 29 runs: 2 to 4 s each on 4 vCPUs, summing to 82 s.", "Its runs, timed or not, include those on the perfect crystal, and the semilocal search for the defect's structures."]}}